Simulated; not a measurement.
{"formula": "CdTe", "space_group": "F-43m", "property": "point defect", "of": {"defect": "Ag on Cd's site"}, "method": {"name": "HSE06 supercell at one k-point, with the atoms relaxed from where r²SCAN+rVV10 left them after a search in PBEsol, and corrected for its size, with r²SCAN+rVV10's changes of energy in a larger supercell of 128 atoms", "program": "VASP 6.6.1, with our DFT code for the band gap and the permittivities, and pydefect 0.10.1 for the correction", "known_error": "Only two deep acceptors' levels were checked, which were 0.06 and 0.13 eV deeper than measured; those tests had no larger supercell and no relaxation in the hybrid."}, "notes": ["Charges from +1 to −3 were calculated, in a supercell of 54 atoms whose images lie 13.8 Å apart. There, at one mean-value k-point, away from Γ, VASP relaxed 14 defect structures with PBEsol, and then, with r²SCAN+rVV10, the best at each charge that the defect held. A relaxation stops, often at its first step in the second functional, once it is predicted to gain under 4 meV more in the first or 8 meV in the second, and that gain is counted. One that runs out of steps may have up to 50 meV left. The size correction (after Kumagai and Oba) uses a static permittivity of 10.5.", "Where Ag has a partly filled d or f shell, its levels are less sure, since its starting structures and spins are r²SCAN's, and a hybrid too can misplace such a shell.", "Only the nearest neighbours are listed, so longer bonds may be left out.", "The remaining notes are on the crystal's structure and ground state.", "Without spin–orbit coupling, a narrow gap in r²SCAN+rVV10 of a compound of Sb, Te, Hg or Tl can be too wide as well as too narrow.", "With spin–orbit coupling a gap in r²SCAN+rVV10 is usually too narrow, so it needn't be nearer the real one than the gap without."], "caution": "Some of these results are doubtful; see the notes after them.", "values": {"host_band_gap_eV": 1.57, "stable_charges": [0, -1], "transition_levels": [{"charges": "0/-1", "above_valence_band_eV": null, "below_conduction_band_eV": null}]}, "structure": {"cell": {"a": 6.52}, "sites": [["Cd", "4a", 0, 0, 0], ["Te", "4c", 0.25, 0.25, 0.25]], "relaxed_in": "r²SCAN+rVV10", "starting_structure": "a measured one from the Crystallography Open Database"}, "ground_state": {"method": "r²SCAN+rVV10", "program": "our DFT code", "energy_above_hull_meV_per_atom": 0, "magnetic_order": "none"}, "notes_on_the_results": {"notes": ["VASP then relaxed the perfect cell and three of the defect's structures in HSE06, on the same lattice but without dispersion forces. The perfect cell's atoms hardly moved. The valence-band top is the perfect cell's highest level, moved by r²SCAN's step from its k-point to the true top, and the gap of 1.6 eV is HSE06's by our DFT code. These values leave out spin–orbit coupling, which narrows the ground state's gap by 0.26 eV.", "A carrier is widely spread in the hybrid. In so small a cell its exchange with itself and the size correction then make its level too deep, so that isn't settled. In our tests such acceptors came out 0.15 to 0.35 eV deeper than measured.", "A charge of +1 isn't counted, since its last carriers are probably the band's own, which only so small a cell holds near the defect.", "With r²SCAN+rVV10, VASP also relaxed the states that are stable or nearly so in a larger supercell, of 128 atoms whose images lie 18.4 Å apart, and corrected them likewise. That changed their energies by +0.04 eV at +1, +0.05 eV at 0 and −0.01 eV at −1. HSE06 wasn't run in that cell, and its energies at those charges are given the same changes.", "As the Fermi level rises through the gap, the defect's charge seems to go from +1 to 0, then −1. (+1/0) isn't settled, and came out 0.00 eV above the valence-band top and 1.57 eV below the conduction-band bottom. (0/−1) isn't settled, and came out 0.26 eV above the valence-band top and 1.32 eV below the conduction-band bottom.", "Counting from the valence-band top, the study from r²SCAN+rVV10's energies, in the same gap, has (0/−1) at 0.18 eV.", "At a charge of −1, it has 4 Te at 2.77 to 2.80 Å, where Cd had 4 Te at 2.82 Å. At a charge of 0, with one unpaired electron and 49% of the atoms' spin on three Te and one Ag, it has 4 Te at 2.76 to 2.79 Å, where Cd had 4 Te at 2.82 Å. At a charge of +1, it has 4 Te at 2.76 to 2.79 Å, where Cd had 4 Te at 2.82 Å.", "The defect's own relaxation in HSE06 gained 0.01 eV at +1, 0.01 eV at 0 and 0.01 eV at −1. At a charge of +1 and 0 a carrier has a wide orbital, which in so small a cell gains up to 0.07 eV too much by exchange with itself, so it may be bound that much less.", "The following capture's numbers are only for information, and aren't settled, since its level isn't. At a charge of 0 the defect can capture an electron from the conduction-band bottom, which frees 1.32 eV. The atoms then move, by 1.3 amu^½ Å in mass-weighted distance, and give 0.09 eV to phonons, so the emission peaks at 1.23 eV. Of that relaxation, 0.05 eV is the correction for the cell's size, mostly for the ions' polarisation beyond it. The motion and its forces are only those within the cell. They relax too little within the cell for the phonons' energy to be told from noise, but by a classical estimate the band is 0.16 eV wide at half its height at 300 K. As it came, that energy is 15 meV, for a Huang–Rhys factor of 5.5, which is only for information. The two states' parabolas cross 4.4 eV up, which is the classical barrier to capture without light. Any error in HSE06's gap passes into these energies."]}, "run_times": {"this_property": ["Our DFT code, r²SCAN single point, 2 runs (2 atoms): 2 s (5×5×5 k-mesh) and 3 s (8×8×8 k-mesh) on 4 vCPUs (Intel Xeon 6975P-C).", "Our DFT code, r²SCAN single point with band energies, 3 runs (2 atoms): from 3 s (7×7×7 k-mesh, bands at 4 k-points) to 5 s (5×5×5 k-mesh, bands at 2 k-points) on 4 vCPUs, summing to 12 s.", "Our DFT code, HSE06 single point (2 atoms, 6×6×6 k-mesh): 4 s on 16 vCPUs (AMD EPYC).", "Our DFT code, r²SCAN DFPT Γ-point phonons, permittivity and Born charges with their ground state (2 atoms, 7×7×7 k-mesh, 10×10×10 k-mesh for the density and further k-points of its own for the field's response): 36 s on 4 vCPUs (AMD EPYC).", "pydefect, finite-size charge corrections, 23 runs: 2 to 3 s each on 4 vCPUs, summing to 50 s.", "Its runs, timed or not, include those on the perfect crystal, and the semilocal search for the defect's structures."]}}